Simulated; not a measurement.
{"material": "amorphous As₄₄In₁₈S₃₈", "nominal_atomic_percent": {"As": 44.0, "In": 18.0, "S": 38.0}, "how_its_cells_were_made": "A learned potential (a NEP) cooled 6 melts of about 100 atoms (starting temperature 1200 K) at 0.7 K/ps, under 0.3 GPa, and another, PET-MAD, annealed them. VASP, in r²SCAN+rVV10 without spin, then relaxed each glass's atoms and volume at 0 K. The melts were cooled under a load, which was chosen to bring six trial glasses near their measured densities. So fast a quench leaves more disorder than a real glass has, and the composition may really crystallise or unmix.", "cells": 6, "density": {"method": "The volume that VASP's r²SCAN+rVV10 gave after the learned potential's quench.", "known_error": "It was about 4% under the measured density in 32 chalcogenide glasses and films.", "g_per_cm3": 4.38}, "thermal_conductivity": {"method": "Calculated by the harmonic theory of Allen and Feldman, in r²SCAN+rVV10 without spin, by our plane-wave PAW DFT code. That relaxed each cell's atoms again at its volume, to 0.003 eV/Å, and found its force constants by perturbation theory, at 300 eV and Γ. They were interpolated to 4×4×4 wavevectors, with the long-ranged forces of the Born charges. Those forces are left out in cell 5, and the levels there are smeared by 0.05 eV. A mode's diffusivity sums its couplings to the others by the heat flux, and we gave that sum's delta function a Gaussian's standard deviation of 0.55 to 0.59 meV, which is four spacings of the lower half of the modes. The modes have Bose–Einstein statistics, and the structure is frozen at every temperature. Anharmonicity, the long free paths of sound waves, any electrons' heat and a film's interfaces are left out.", "known_error": "It usually reads low, and it failed its check on changes. For about 35 chalcogenide glasses and films at room temperature, it gave a median of about 0.75 of the measured value, and 0.6 to 1.15 for eight in ten. Most bulk selenides read about 0.7, as did Ge₂Sb₂Te₅, the best-measured film, while one laboratory's films and two Te-rich glasses mostly read high. It followed the changes among bulk Ge–Ga–Se glasses, but among like tellurides it did worse than assuming none. Other temperatures are unchecked, and many such glasses soften or crystallise below 600 K.", "numerical_tests": "In tests on about ten chalcogenide cells, another k-point moved the value at 300 K by up to 4%, and the recommended 500 eV by about 1% at most. Leaving out the Born charges' forces lowered it by 2 to 6%. VASP's force constants, with our own sum, gave 7% more in one cell. Twice the atoms moved GeSe₂'s by −1 ± 3%.", "at_300_k_w_per_m_k": 0.217, "its_standard_error_over_the_cells": 0.008, "by_cell_at_300_k_w_per_m_k": {"1": 0.239, "2": 0.205, "3": 0.203, "4": 0.207, "5": 0.205, "6": 0.244}, "thermal_diffusivity_at_300_k_mm2_per_s": 0.141, "by_temperature_w_per_m_k": {"100 K": 0.18, "150 K": 0.2, "200 K": 0.209, "250 K": 0.214, "300 K": 0.217, "400 K": 0.22, "500 K": 0.222, "600 K": 0.223}, "notes_on_the_results": {"cautions": ["Cell 5: Its response to a field was very uneven, or off by over 10% by the program's estimate, so it was run again without the field."]}}, "minimum_thermal_conductivity": {"method": "Cahill and Pohl's formula, for comparison, with the speeds of sound from Voigt's averages of VASP's r²SCAN+rVV10 elastic constants. For those a learned potential proposed how the ions follow a strain.", "known_error": "It reads high. For about 35 chalcogenides, the value at 300 K was a median 1.3 times the measured one, and 1.1 to 2.1 for eight in ten. Such cells' Young's moduli average about 14% under the measured ones, so the speeds are probably a little low.", "longitudinal_and_transverse_speeds_km_per_s": [3.11, 1.69], "at_300_k_w_per_m_k": 0.41, "at_high_temperature_w_per_m_k": 0.42}, "thermodynamics": {"method": "Our harmonic sums over the same r²SCAN+rVV10 modes of our DFT code, at constant volume.", "known_error": "They weren't checked against measurements. They leave out anharmonicity, expansion, the glass transition and the configurational entropy.", "heat_capacity_j_per_g_k": {"100 K": 0.231, "150 K": 0.291, "200 K": 0.323, "250 K": 0.341, "300 K": 0.352, "400 K": 0.363, "500 K": 0.369, "600 K": 0.372}, "vibrational_entropy_at_300_k_j_per_k_and_mole_of_atoms": 35.4, "zero_point_energy_mev_per_atom": 32.7}, "vibrations": {"method": "Our sums over the same harmonic r²SCAN+rVV10 modes and Allen–Feldman diffusivities of our DFT code, with the cells pooled. A participation ratio is 1 where all atoms share a mode's energy equally.", "known_error": "They weren't checked against measurements. In four cells of various glasses, VASP's wavenumbers agreed within about 5 cm⁻¹ (root mean square). So small a cell describes the lowest band poorly, and overstates a localised mode's participation ratio.", "columns": ["per cent of the modes", "their mean diffusivity in mm²/s", "per cent of the conductivity at 300 K", "their mean participation ratio at Γ", "per cent of the infrared intensity at Γ, by the Born charges of cells 1, 2, 3, 4 and 6"], "by_wavenumber_per_cm": {"0 to 50": [9.7, 0.411, 30.4, 0.38, 1.2], "50 to 100": [20.9, 0.223, 35.4, 0.41, 5.3], "100 to 150": [15.5, 0.125, 14.5, 0.35, 8.1], "150 to 200": [9.3, 0.056, 3.8, 0.17, 9.2], "200 to 250": [18.7, 0.056, 7.2, 0.2, 23.3], "250 to 300": [12.7, 0.068, 5.7, 0.17, 27.8], "300 to 350": [9.0, 0.048, 2.7, 0.11, 18.3], "350 to 400": [4.1, 0.015, 0.4, 0.04, 6.7], "400 to 450": [0.1, 0.0, 0.0, 0.02, 0.1]}}, "dielectric_response": {"method": "Perturbation theory in r²SCAN+rVV10 by our DFT code, on one shifted k-point, with the ions' part from the harmonic modes at Γ. One soft mode can dominate that part in a cell, so these are medians over cells 1, 2, 3, 4 and 6.", "known_error": "These weren't checked against measurements, and defect levels in a quenched cell's gap can inflate them. In 99 chalcogenide cells the electronic constant was a median 6% above that of a method in VASP, and the static one 9%. In cells 1, 3, 4 and 6, the program warned that the k-points may be too few for this response.", "electronic_dielectric_constant": 9.54, "static_dielectric_constant": 16.6, "mean_born_charges_e": {"As": 0.46, "In": 3.39, "S": -2.15}}, "run_times": ["r²SCAN+rVV10 relaxation, perturbation theory with a field and Allen–Feldman sums in our DFT code, 6 runs (100 atoms): 610 to 742 s each on 16 vCPUs (AMD EPYC).", "r²SCAN+rVV10 relaxation, perturbation theory and Allen–Feldman sums in our DFT code (100 atoms): 554 s on 16 vCPUs (AMD EPYC)."]}